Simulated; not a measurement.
{"formula": "Na2PbPaCl8", "space_group": "P2/m", "property": "magnetic ordering temperature, exchange couplings and magnons", "method": {"name": "r²SCAN+rVV10 fit to collinear orders' energies, with a classical Monte Carlo", "program": "The DFT code and UppASD 6.0.2", "known_error": "Our tests had too few crystals with such spins to give its error."}, "notes": ["These values belong to the calculated collinear order, which may well not be the real one, and another order would have others.", "The couplings are from the energies of collinear orders, with the relaxed crystal held. 14 runs were made, in cells of up to 24 atoms. The k-meshes have 16 to 27 points.", "The Curie–Weiss temperature is much rougher than an ordering temperature, and can have the wrong sign where couplings compete.", "With the same couplings, quantum spins S would have mean-field and Curie–Weiss temperatures (S + 1)/S times as large as these classical ones.", "The remaining notes are on the crystal's structure and ground state.", "Few compounds of Pa have been made, so a missing competing phase is likelier than usual.", "A partly filled 5f shell has several states in r²SCAN, and a calculation can end in one that is up to 0.1 eV per atom above the lowest, with another gap and another ranking of the magnetic orders.", "r²SCAN puts the filled 5f levels of protactinium too high and the empty ones too low, so the real gap may be much wider than r²SCAN's, as it was by 1.5 to 2 eV in our tests of three dioxides.", "With spin–orbit coupling a gap in r²SCAN+rVV10 is usually too narrow, so it needn't be nearer the real one than the gap without.", "r²SCAN+rVV10 can choose the wrong magnetic order, or give one to a crystal that really has none."], "caution": "Some of these results are doubtful; see the notes after them.", "values": {"curie_temperature_K": null}, "structure": {"cell": {"a": 6.245, "b": 8.547, "c": 6.487, "beta": 91.71}, "sites": [["Na", "2i", 0, 0.2394, 0], ["Pb", "1g", 0.5, 0, 0.5], ["Pa", "1h", 0.5, 0.5, 0.5], ["Cl", "2m", 0.2341, 0, 0.1522], ["Cl", "2n", 0.2437, 0.5, 0.1683], ["Cl", "4o", 0.2625, 0.2731, 0.6566]], "relaxed_in": "r²SCAN+rVV10", "starting_structure": "a calculated one from the Alexandria database"}, "ground_state": {"method": "r²SCAN+rVV10", "program": "dft", "energy_above_hull_meV_per_atom": 52, "magnetic_order": "ferromagnetic", "kind_of_order_is_decided_in_this_method": false}, "notes_on_the_results": {"notes": ["Because of the f moments of Pa, none of the figures below is given as a value.", "They are fitted to E = −Σ J e·e over pairs of unit vectors, so a positive J favours parallel spins. There are 4 couplings, out to 8.9 Å, which take in those of longer bonds. The fit misses the energies by 0.00 meV per spin, where those energies span 0.09 meV per spin. The spins are Pa 1.0 μB, by the orders' net moments. Spin–orbit coupling is left out, and the functional describes the f moments of Pa badly, so what follows may be far from the truth. One of the orders lies 0.06 meV per spin below the calculated order.", "The chief couplings in meV, each with the first atom's number of such neighbours: Pa–Pa −0.01 (2 at 6.24 Å), +0.02 (2 at 6.49 Å), 0.00 (2 at 8.55 Å), −0.02 (2 at 8.87 Å).", "All of one atom's couplings add up to: Pa −0.01 meV.", "Cooled in UppASD, the model ends in another collinear order, 0.06 meV per spin below this order. In that state the Pa–Pa pairs at 6.24 Å that are parallel in this order have a mean cosine of −1.00, and the Pa–Pa pairs at 8.87 Å that are parallel in this order have a mean cosine of −1.00.", "In a classical Monte Carlo (UppASD) the cooled state orders at 0.27 K, against 0.42 K in mean field. That state isn't the collinear order that was calculated. The Curie–Weiss temperature is −0.04 K for these classical spins.", "The remaining notes are on the crystal's structure and ground state.", "The ground state's moments on protactinium are the spins alone, without the orbital moments that spin–orbit coupling brings. The real moments on protactinium, and their order, may be quite different, or they may vanish.", "The magnetic order is undecided, since the lowest states are too close to rank with confidence."]}, "run_times": {"this_property": ["r²SCAN+rVV10 single point, 14 runs (24 atoms, spin-polarised): from 15 s (16 k-points) to 24 s (3×3×3 k-mesh) on 16 vCPUs (Intel Xeon), summing to 4.7 min.", "UppASD, classical Heisenberg Monte Carlo temperature scan with the model's ground state (1 spin and 4 couplings per cell, supercells of some thousands of spins): 29 s on 16 vCPUs (AMD EPYC).", "Together these used 82 vCPU-minutes."]}}